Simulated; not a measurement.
{"formula": "CoPd5", "space_group": "R32", "property": "magnetic moments under pressure", "method": {"name": "r²SCAN, from cells of slightly less and more volume with the shape and atoms relaxed, at 0 K", "program": "dft", "known_error": "In our tests of r²SCAN on three strongly magnetic metals, the net moment's fall with pressure was within 12% of the measured one in two of them, but three times too small in YFe₂, and in 29 crystals whose d ln m/d ln V was 1 or more, another meta-GGA found no magnetic order in half, and typically differed by a factor of two in the rest."}, "notes": ["The remaining notes are on the crystal's structure and ground state.", "r²SCAN puts the magnetic metals Cr, Fe and Co too low in energy beside many of their compounds, so one that has been made can seem unstable, most of all where that element is among its competing phases.", "r²SCAN can give a metal moments that are too large, or that the real one lacks, and can choose the wrong order."], "caution": "Some of these results are doubtful; see the notes after them.", "structure": {"cell": {"a": 4.739, "c": 13.462}, "sites": [["Co", "3a", 0, 0, 0], ["Pd", "6c", 0, 0, 0.3338], ["Pd", "9e", 0.3368, 0, 0.5]], "relaxed_in": "r²SCAN", "starting_structure": "a calculated one from the Alexandria database"}, "values": {"log_moment_slope_with_log_volume": -0.11, "hydrostatic_bulk_modulus_GPa": 176}, "ground_state": {"method": "r²SCAN", "program": "dft", "energy_above_hull_meV_per_atom": 43, "magnetic_order": "ferromagnetic"}, "notes_on_the_results": {"notes": ["With 2% less and more volume (steps of 0.02 in ln V), and the shape and atoms relaxed, in the same magnetic order, the pressure changes by +3.71 and −3.34 GPa, which is a bulk modulus of 176 GPa. Each 1% of volume changes a by 0.33% and c by 0.34%.", "The integral of the spin density's size, which is 0.69 μB per atom, changes by +0.24% when squeezed and by −0.22% when stretched, so d ln m/d ln V is −0.11. The net moment changes by +0.008 and −0.007 μB per formula unit.", "Its elastic constants didn't settle whether the structure is mechanically stable, and these results are for it with its symmetry kept.", "The remaining notes are on the crystal's structure and ground state.", "Another structure of this formula, one from Alexandria in space group Cmmm, lies 38 meV per atom below the crystal."]}, "run_times": {"this_property": ["r²SCAN relaxation in a fixed cell, 7 runs (6 atoms, 11×11×11 k-mesh, spin-polarised): from 13 s to 60 s (both of those: 1 step) on 16 vCPUs, summing to 4.0 min."]}}